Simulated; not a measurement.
{"formula": "ScFe2Pd9", "space_group": "P4/mmm", "property": "magnetic ground state among collinear orders", "method": {"name": "r²SCAN", "program": "dft", "known_error": "On metals of V to Ni other than oxides and halides in our tests, it told rightly whether a magnet has a net moment or is an antiferromagnet in 82 of 96, made strong magnets' net moments 14% too large on average, and gave moments to 13 of 22 that have no magnetic order. Its competing phases and elements may have used any of our builds. Put on one zero, their energies agreed within 0.13 meV per atom in nine of ten, but about one magnetic run in fifty ended in another state."}, "notes": ["The moments are spins alone, and a site's is that within a sphere whose radius is about 0.4 of its atom's shortest bond.", "A label such as Pd1 counts that element's sites, in the structure's order.", "Moments that are too large can reverse the polarisation's sign, as they do in iron.", "r²SCAN puts the magnetic metals Cr, Fe and Co too low in energy beside many of their compounds, so one that has been made can seem unstable, most of all where that element is among its competing phases.", "In our tests r²SCAN made most magnetic metals' net moments too large, a few by over half. A weak moment can be several times too large, and even a large one may not be real."], "caution": "Some of these results are doubtful; see the notes after them.", "values": {"magnetic_order": "ferromagnetic", "kind_of_order_is_decided_in_this_method": true, "net_moment_μB_per_formula_unit": 8.78, "magnetisation_T": 0.58, "site_moments_μB": {"Sc": -0.06, "Fe": 3.57, "Pd1": 0.08, "Pd2": 0.34, "Pd3": 0.3, "Pd4": 0.2}, "spin_polarisation_at_fermi_level_percent": -29, "list_of_orders": [{"order": "parallel spins", "energy_meV_per_magnetic_atom": 0}, {"order": "spins opposed in none of the Fe–Fe pairs at 3.81 Å, none at 3.91 Å and all at 7.85 Å", "energy_meV_per_magnetic_atom": 14.0}, {"order": "spins opposed in all of the Fe–Fe pairs at 3.81 Å, none at 3.91 Å and none at 7.85 Å", "energy_meV_per_magnetic_atom": 45}, {"order": "spins opposed in none of the Fe–Fe pairs at 3.81 Å, half at 3.91 Å and none at 7.85 Å", "energy_meV_per_magnetic_atom": 58}]}, "structure": {"cell": {"a": 3.9, "c": 11.694}, "sites": [["Sc", "1a", 0, 0, 0], ["Fe", "2g", 0, 0, 0.3365], ["Pd", "1c", 0.5, 0.5, 0], ["Pd", "2e", 0, 0.5, 0.5], ["Pd", "2h", 0.5, 0.5, 0.3369], ["Pd", "4i", 0, 0.5, 0.1747]], "relaxed_in": "r²SCAN", "starting_structure": "a calculated one from the Alexandria database"}, "ground_state": {"method": "r²SCAN", "program": "dft", "energy_above_hull_meV_per_atom": 11}, "notes_on_the_results": {"notes": ["By their coarse meshes of k-points, the list's energies can be several meV off.", "The polarisation is averaged over about 0.1 eV, and is negative since it favours the minority spin.", "This is the lowest state found from 15 collinear starts. The list's distances and energies, per Fe, are from rougher runs with fewer k-points, on the structure relaxed from parallel spins. With the full k-points, and relaxed only where that promised a gain, the best other state lies 22 meV per Fe higher. The list leaves out further states, from +60 up."]}}